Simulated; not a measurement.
{"formula": "Mg5MnSe6", "space_group": "C2/m", "property": "electronic permittivity and Born charges", "method": {"name": "HSE06 perturbation theory, with the ions held, on the structure from r²SCAN, in its magnetic order and averaged over that order's domains", "program": "dft", "known_error": "In our tests of HSE06 on 15 magnetic insulators, beside four in which it gave no value or didn't finish, the electronic permittivity was typically 6% from the measured one, and no crystal's mean error was much over 10%, except in two compounds of Eu, whose values were 20 and 51% too high."}, "notes": ["The indices and the reflectance, at normal incidence, hold well below the gap and above the vibrations, and the polarisability is by Clausius and Mossotti's relation. A single permittivity is a mean over directions, and the single index and the reflectance follow from the mean electronic permittivity. The principal indices are listed lowest first, and the birefringence is their spread.", "Tensors have x along a and y in the plane of a and b, and a Born tensor is that of the atom at its site's listed position, with a row for each direction of the field. An element's sites are numbered in the structure's order.", "The structure's stability wasn't tested in HSE06.", "The remaining notes are on the crystal's structure and ground state.", "r²SCAN can choose the wrong magnetic order, or give one to a crystal that really has none."], "caution": "Some of these results are doubtful; see the notes after them.", "values": {"electronic_permittivity": 6.22, "refractive_index": 2.49, "principal_refractive_indices": [2.493, 2.494, 2.495], "birefringence": 0.002, "reflectance_below_the_gap": 0.183, "electronic_polarisability_Å3_per_formula_unit": 37.2, "electronic_permittivity_tensor": [[6.22, 0, 0], [0, 6.22, 0], [0, 0, 6.22]], "born_charges_e": [{"site": "Mg1", "mean": 2.51, "tensor": [[2.55, 0, -0.01], [0, 2.38, 0], [-0.02, 0, 2.58]]}, {"site": "Mg2", "mean": 2.51, "tensor": [[2.43, 0, 0.01], [0, 2.51, 0], [0.01, 0, 2.58]]}, {"site": "Mg3", "mean": 2.44, "tensor": [[2.49, 0, 0], [0, 2.49, 0], [0, 0, 2.33]]}, {"site": "Mn", "mean": 2.61, "tensor": [[2.62, 0, 0], [0, 2.62, 0], [0.01, 0, 2.58]]}, {"site": "Se1", "mean": -2.49, "tensor": [[-2.55, 0, 0.08], [0, -2.44, 0], [0.08, 0, -2.49]]}, {"site": "Se2", "mean": -2.51, "tensor": [[-2.48, 0.07, -0.04], [0.03, -2.53, 0.07], [-0.04, 0.07, -2.51]]}]}, "structure": {"cell": {"a": 6.698, "b": 11.601, "c": 6.698, "beta": 109.46}, "sites": [["Mg", "2a", 0, 0, 0], ["Mg", "4g", 0, 0.3337, 0], ["Mg", "4h", 0, 0.1668, 0.5], ["Mn", "2d", 0, 0.5, 0.5], ["Se", "4i", 0.2504, 0, 0.7493], ["Se", "8j", 0.2495, 0.3336, 0.7495]], "relaxed_in": "r²SCAN", "starting_structure": "a calculated one from the Alexandria database"}, "ground_state": {"method": "r²SCAN", "program": "dft", "energy_above_hull_meV_per_atom": 20, "magnetic_order": "antiferromagnetic"}, "notes_on_the_results": {"notes": ["Those differ slightly, which adds to the error of any difference between the runs, and can by itself fail a check.", "The field's first k-mesh was too coarse, so HSE06's response is from a finer one.", "The remaining notes are on the crystal's structure and ground state.", "Without a U, the gap in r²SCAN of a compound with moments on an open d shell can be several times too narrow."]}, "run_times": {"this_property": ["HSE06 single point (24 atoms, 12 k-points, spin-polarised): 80 s on 16 vCPUs (AMD EPYC).", "HSE06 DFPT permittivity and Born charges with their ground state (24 atoms, 12 k-points, spin-polarised): 45 min on 32 vCPUs (AMD EPYC).", "PBEsol+U single point, 2 runs (24 atoms, spin-polarised): 9 s (24 k-points) and 25 s (90 k-points) on 16 vCPUs (AMD EPYC).", "PBEsol+U single point with band energies, 3 runs (24 atoms, 90 k-points, spin-polarised): from 39 s (bands at 30 k-points) to 61 s (bands at 68 k-points) on 16 vCPUs (AMD EPYC), summing to 2.6 min.", "PBEsol+U DFPT permittivity and Born charges with their ground state (24 atoms, 12 k-points, spin-polarised): 3.0 min on 16 vCPUs (AMD EPYC).", "PBEsol+U DFPT permittivity and Born charges with their ground state (24 atoms, 32 k-points, further k-points of its own for the field's response, spin-polarised): 4.5 min on 16 vCPUs (AMD EPYC).", "HSE06 DFPT permittivity and Born charges with their ground state (24 atoms, 50 k-points, further k-points of its own for the field's response, spin-polarised): 1.9 h on 32 vCPUs (AMD EPYC).", "Together these used 89 vCPU-hours."]}}